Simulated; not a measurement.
{"material": "amorphous In₃₇Sn₃₆Zn₂₇ oxide", "nominal_atomic_percent": {"In": 14.54, "O": 60.71, "Sn": 14.15, "Zn": 10.61}, "how_its_cells_were_made": "The learned potential PET-MAD-S 1.6 cooled 6 melts of about 99 atoms (starting temperature 3400 to 4000 K) at 75 to 87 K/ps, with its pressure corrected to DFT's, to 45% of their starting temperature, and then to 300 K in a few ps. VASP, in r²SCAN+rVV10 without spin, then relaxed each glass's atoms and volume at 0 K. Springs kept the hot anions from pairing. So fast a quench leaves more disorder than a real glass has, and the composition may really crystallise or unmix.", "cell": "Number 6 of 6. One cell's values scatter about the glass's.", "atoms_in_the_cell": {"In": 14, "O": 59, "Sn": 14, "Zn": 10}, "structure": {"method": "A learned potential's quench, last relaxed in r²SCAN+rVV10 by our DFT code.", "cubic_cell_side_angstrom": 10.748, "positions_angstrom": {"In": [[10.39, 1.96, 3.11], [7.34, 6.97, 3.95], [8.88, 10.48, 6.01], [5.9, 9.21, 6.48], [4.14, 3.25, 0.34], [1.67, 4.3, 9.17], [7.32, 2.54, 0.98], [9.39, 2.08, 8.57], [4.29, 6.67, 9.31], [2.97, 2.54, 4.23], [5.56, 8.57, 1.05], [6.28, 1.77, 6.28], [3.76, 4.59, 6.51], [2.61, 9.79, 4.6]], "O": [[8.05, 6.16, 5.75], [8.85, 5.64, 0.5], [3.81, 2.72, 2.35], [6.08, 10.14, 2.25], [9.87, 3.83, 7.32], [3.01, 0.03, 1.24], [3.09, 7.96, 5.5], [9.06, 2.99, 1.93], [8.85, 9.23, 1.68], [3.88, 0.6, 4.07], [7.55, 5.13, 2.91], [5.64, 7.68, 7.94], [6.01, 4.11, 0.4], [5.1, 0.1, 7.56], [5.0, 2.3, 8.79], [0.03, 0.94, 1.28], [6.89, 0.04, 5.3], [1.22, 7.17, 0.86], [8.56, 8.55, 4.57], [2.78, 5.88, 7.92], [6.43, 2.02, 2.92], [5.42, 1.41, 0.38], [1.39, 8.51, 8.33], [2.11, 4.25, 5.18], [5.3, 5.05, 7.92], [5.77, 7.86, 4.99], [3.74, 8.15, 0.07], [7.16, 3.41, 5.56], [9.3, 8.64, 9.8], [10.57, 9.25, 6.25], [2.37, 0.12, 6.4], [0.78, 4.51, 2.25], [10.56, 0.44, 9.37], [10.6, 3.43, 9.82], [7.9, 8.95, 7.28], [3.24, 5.13, 10.53], [2.2, 3.01, 7.57], [5.74, 6.96, 2.46], [2.54, 6.26, 3.14], [7.58, 1.15, 7.85], [2.39, 0.33, 8.94], [6.28, 7.01, 10.46], [9.32, 0.24, 3.85], [10.03, 4.18, 4.24], [1.14, 9.31, 3.14], [6.45, 9.56, 9.99], [8.15, 6.25, 8.43], [3.74, 8.74, 2.9], [10.33, 1.11, 6.87], [0.39, 6.51, 5.81], [1.07, 1.8, 4.52], [0.25, 6.0, 9.13], [4.88, 5.19, 4.73], [2.31, 2.64, 10.48], [7.95, 3.41, 9.51], [0.88, 9.55, 0.19], [4.3, 2.51, 6.03], [8.06, 0.94, 10.54], [10.1, 6.77, 3.15]], "Sn": [[4.71, 0.85, 2.26], [7.43, 8.03, 9.06], [9.31, 4.92, 9.38], [9.52, 4.93, 2.26], [2.35, 8.78, 1.46], [0.84, 10.35, 7.64], [6.26, 0.67, 9.34], [3.47, 1.41, 7.62], [0.41, 7.8, 9.9], [0.89, 5.54, 4.16], [4.21, 7.02, 3.99], [1.59, 0.84, 10.73], [9.97, 8.89, 3.25], [9.53, 10.38, 0.23]], "Zn": [[2.14, 5.52, 1.34], [7.41, 0.23, 3.38], [6.6, 6.08, 6.96], [6.31, 3.87, 3.9], [9.47, 7.5, 6.19], [0.6, 2.87, 6.22], [1.83, 7.25, 6.85], [8.83, 4.36, 5.79], [6.21, 3.92, 9.07], [6.79, 5.75, 1.1]]}}, "density": {"method": "The volume that VASP's r²SCAN+rVV10 gave after the learned potential's quench.", "known_error": "It was 4% from the measured density (root mean square) in 45 oxide glasses and dense films.", "g_per_cm3": 6.51}, "thermal_conductivity": {"method": "Calculated by the harmonic theory of Allen and Feldman, in r²SCAN+rVV10 without spin, by our plane-wave PAW DFT code. That relaxed the cell's atoms again at its volume, to 0.003 eV/Å, and found its force constants by perturbation theory, at 500 eV and Γ. They were interpolated to 4×4×4 wavevectors, with the long-ranged forces of the Born charges. A mode's diffusivity sums its couplings to the others by the heat flux, and we gave that sum's delta function a Gaussian's standard deviation of 1 meV, which is four spacings of the lower half of the modes. The modes have Bose–Einstein statistics, and the structure is frozen at every temperature. Anharmonicity, the long free paths of sound waves, any electrons' heat and a film's interfaces are left out.", "known_error": "It usually reads low, and it failed its check on films. For about 55 bulk oxide glasses at room temperature, it gave a median 0.8 of the measured value, and 0.65 to 1.1 for eight in ten. About a quarter of those were measured as diffusivities, which we multiplied by our own heat capacities. For 19 oxide and nitride films the median was 0.8 too, but that range was 0.5 to 1.6, and it predicted the changes between one laboratory's films no better than assuming none. In–Zn and In–Ga–Zn oxides read 0.45 to 0.75, and no oxide of Hf or Zr could be checked. Other temperatures are nearly unchecked, and the cold values can be much lower still, as Si₃N₄'s was at 100 K.", "at_300_k_w_per_m_k": 0.787, "along_x_y_and_z_at_300_k_w_per_m_k": [0.82, 0.785, 0.756], "by_temperature_w_per_m_k": {"100 K": 0.439, "150 K": 0.579, "200 K": 0.675, "250 K": 0.741, "300 K": 0.787, "400 K": 0.842, "500 K": 0.872, "600 K": 0.89}}, "dielectric_response": {"method": "Perturbation theory in r²SCAN+rVV10 by our DFT code, on a shifted 2×2×2 mesh, with the ions' part from the harmonic modes at Γ. One soft mode can dominate that part in a cell.", "known_error": "These weren't themselves checked against measurements. In 356 oxide cells both constants were a median 2% above those of a method in VASP, whose static constant erred by about 25% against measured oxides. That one was 1.6 to 1.8 times too high for five of nine films with much La or Zr, and only 0.4 to 0.6 of the four highest measured constants, those of Nb₂O₅, SrTa₂O₆, LaLuO₃ and a bismuth borate.", "electronic_dielectric_constant": 4.35, "static_dielectric_constant": 16.1, "mean_born_charges_e": {"In": 3.29, "O": -2.11, "Sn": 4.02, "Zn": 2.19}}, "run_times": ["r²SCAN+rVV10 relaxation, perturbation theory with a field and Allen–Feldman sums in our DFT code (97 atoms): 855 s on 16 vCPUs (Intel Xeon)."]}